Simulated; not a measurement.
{"formula": "C16H11N4O3Re", "space_group": "P-1", "property": "orbital make-up of the electronic states", "method": {"name": "r²SCAN+rVV10, with Löwdin's projections of the states", "program": "our DFT code", "known_error": "In our tests on 61 crystals, our DFT code and VASP agreed within 0.05 eV on a centre and 1 point on a share nine times in ten, but another choice of orbitals often changes a share by 10 to 60% of itself, and typically moves a centre by 0.1 eV, or by 0.3 for an early metal's d and 0.7 for a metal's p."}, "notes": ["Our DFT code projects the states on free atoms' orbitals, made orthogonal by Löwdin's method, and our own script averages over energy, so counts and shares are approximate.", "A shell's centre is the mean energy of the middle 80% of its filled states, over all its element's atoms, and its marks are the means around their 10% and 90% points. Its count includes its share of the bonds, so a formally empty shell has one too.", "What a shell has below the lowest energy that is counted, as in the 2s bands of N, O and F, is left out, so its count can be short.", "Energies are from the valence-band top, and states are counted down to −12 eV. A shell may have gaps between its marks, so its centre is a mean and needn't be a level. Weight in a distant band can pull a mark far out, and the centre too.", "The shares of the highest filled and the lowest empty state are means over any states that are degenerate with them. Those within 0.3 eV can differ, since a flatter band nearby can outweigh that state.", "The rest of the states lies in shells that aren't named, such as most elements' outer s, or in no orbital, as between the atoms. Most metals' empty p shells aren't projected on, so their neighbours' counts and shares take in part of that weight.", "These states are calculated without spin–orbit coupling, which would split Re 5d."], "caution": "The crystal's structure or ground state is in some doubt; see the notes after the results.", "structure": {"cell": {"a": 7.726, "b": 7.76, "c": 12.419, "alpha": 90.67, "beta": 100.36, "gamma": 92.07}, "sites": [["Re", "2i", 0.0945, 0.3161, 0.3423], ["C", "2i", 0.02, 0.779, 0.5454], ["C", "2i", 0.0266, 1, 0.1915], ["C", "2i", 0.0579, 0.117, 0.8884], ["C", "2i", 0.0632, 0.4989, 0.6804], ["C", "2i", 0.1477, 0.4485, 0.1094], ["C", "2i", 0.2068, 0.8163, 0.8458], ["C", "2i", 0.2055, 0.9802, 0.2522], ["C", "2i", 0.2193, 0.0782, 0.9502], ["C", "2i", 0.2437, 0.455, 0.4519], ["C", "2i", 0.2929, 0.9232, 0.9298], ["C", "2i", 0.3135, 0.8515, 0.2274], ["C", "2i", 0.4013, 0.43, 0.2147], ["C", "2i", 0.4244, 0.4861, 0.1134], ["C", "2i", 0.4325, 0.1, 0.3826], ["C", "2i", 0.4527, 0.023, 0.6395], ["C", "2i", 0.4867, 0.8503, 0.2818], ["O", "2i", 0.0886, 0.8343, 0.4769], ["O", "2i", 0.1584, 0.3872, 0.7012], ["O", "2i", 0.3312, 0.5395, 0.5194], ["N", "2i", 0.051, 0.8532, 0.7857], ["N", "2i", 0.2239, 0.406, 0.2119], ["N", "2i", 0.2629, 0.4979, 0.0465], ["N", "2i", 0.2652, 0.1028, 0.3301], ["H", "2i", 0.0026, 0.7636, 0.0964], ["H", "2i", 0.0062, 0.4423, 0.0824], ["H", "2i", 0.2624, 0.6963, 0.8268], ["H", "2i", 0.2835, 0.1686, 1.0135], ["H", "2i", 0.2649, 0.755, 0.1646], ["H", "2i", 0.3184, 0.0183, 0.5951], ["H", "2i", 0.4146, 0.8815, 0.9779], ["H", "2i", 0.4276, 0.2478, 0.7378], ["H", "2i", 0.4537, 0.4804, 0.914], ["H", "2i", 0.475, 0.2014, 0.4432], ["H", "2i", 0.4965, 0.4109, 0.2882]], "relaxed_in": "r²SCAN+rVV10", "starting_structure": "a measured one from the Crystallography Open Database"}, "values": {"filled_shells": {"Re 5d": {"electrons_per_atom": 5.7, "centre_eV": -2.47, "lower_mark_eV": -7.6, "upper_mark_eV": -0.4}, "C 2p": {"electrons_per_atom": 2.6, "centre_eV": -5.39, "lower_mark_eV": -9.1, "upper_mark_eV": -1.5}, "O 2p": {"electrons_per_atom": 4.5, "centre_eV": -6.02, "lower_mark_eV": -8.8, "upper_mark_eV": -2.6}, "N 2p": {"electrons_per_atom": 3.5, "centre_eV": -4.57, "lower_mark_eV": -9.2, "upper_mark_eV": -1.2}, "H 1s": {"electrons_per_atom": 0.7, "centre_eV": -6.42, "lower_mark_eV": -9.8, "upper_mark_eV": -3.9}}, "shares_within_0.3_eV_of_the_valence_band_top_percent": {"C 2p": 81, "Re 5d": 8, "N 2p": 7, "O 2p": 3, "the rest": 1}, "shares_within_0.3_eV_of_the_conduction_band_bottom_percent": {"C 2p": 71, "N 2p": 23, "O 2p": 2, "Re 5d": 1, "the rest": 4}, "shares_of_the_highest_filled_state_percent": {"C 2p": 82, "Re 5d": 8, "N 2p": 7, "O 2p": 3, "the rest": 1}, "shares_of_the_lowest_empty_state_percent": {"C 2p": 69, "N 2p": 25, "O 2p": 2, "Re 5d": 1, "the rest": 4}}, "ground_state": {"method": "r²SCAN+rVV10", "program": "our DFT code", "energy_above_hull_meV_per_atom": 215, "magnetic_order": "none"}, "notes_on_the_results": {"notes": ["The remaining notes are on the crystal's structure and ground state.", "In our tests on crystals of molecules, so narrow a gap in r²SCAN+rVV10 was typically 25 to 40% narrower than HSE06's."]}, "run_times": {"this_property": ["Our DFT code, r²SCAN+rVV10 single point with density of states (70 atoms, 48 k-points, 280-point k-mesh for the density of states): 6.2 min on 16 vCPUs (Intel Xeon)."]}}